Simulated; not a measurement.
{"formula": "YFeRu", "space_group": "Imma", "property": "optical response and colour of a metal", "method": {"name": "r²SCAN", "program": "dft", "known_error": "In our tests on 21 metals, its reflectance near 633 nm missed the measured one by 4 percentage points in the median, but by 19 to 28 in copper, TiN and AuAl₂, and in an earlier test by 38 in VN."}, "notes": ["The spectrum is that of independent particles, without local fields or spin–orbit coupling. The free electrons' damping isn't calculated, but taken as 0.1 eV. The transitions between bands are smeared by 0.1 eV, and their lifetimes, which would smooth peaks and dips, are left out.", "A reflectance is a flat surface's at normal incidence, and the colour is that of its mirror reflection in daylight. They and ε are means over polarisations. The film is free-standing and has that mean ε, and the sunlight is AM1.5G. The sphere is far smaller than the wavelength, and a value for a range is a mean over photon energy.", "These are the figures of the magnetic order that is given, and can change much with that order. The plasma energy and colour can be far off if the moments are false.", "The lowest plasmon is taken as the first energy at which ε₁ rises through zero with an ε₂ under 2, or under 5 if that zero is sharp. The strongest peak of energy loss can lie far higher. Over 8 eV ε₁ often grazes zero, so the plasmon can be many eV wide, and another zero could have counted. Its energy hasn't been tested against measurement.", "The remaining notes are on the crystal's structure and ground state.", "r²SCAN puts the magnetic metals Cr, Fe and Co too low in energy beside many of their compounds, so one that has been made can seem unstable, most of all where that element is among its competing phases.", "r²SCAN can give a metal moments that are too large, or that the real one lacks, and can choose the wrong order."], "values": {"unscreened_plasma_energy_of_free_electrons_eV": 3.83, "least_unscreened_plasma_energy_over_polarisations_eV": 3.38, "polarisation_of_plasmon_and_onset": "along b", "lowest_plasmon_eV": 8.98, "interband_onset_eV": null, "reflectance_percent": {"450 nm": 57, "550 nm": 59, "633 nm": 60, "650 nm": 61}, "permittivity_at_633_nm": {"ε1": -3.7, "ε2": 24}, "interband_ε2": {"0.5 eV": 61, "0.75 eV": 45, "1 eV": 44, "1.25 eV": 41, "1.5 eV": 34, "2 eV": 24, "3 eV": 13, "5 eV": 6.6}, "plasmonic_quality_−ε1/ε2_at_633_nm": 0.15, "colour_CIELAB": {"L*": 81, "a*": 0, "b*": 2, "C*": 2}, "sunlight_absorbed_by_an_opaque_piece_percent": 38, "daylight_through_a_10_nm_film_percent": 19, "width_of_hyperbolic_range_eV": 0.0, "absorption_of_a_small_sphere_in_water_um2_per_um3": {"400 to 700 nm": 15, "700 to 1350 nm": 3.9}, "mean_interband_ε2_from_800_to_2500_nm": 44}, "structure": {"cell": {"a": 5.215, "b": 5.395, "c": 7.372}, "sites": [["Y", "4e", 0, 0.25, 0.6264], ["Fe", "4c", 0.25, 0.25, 0.25], ["Ru", "4a", 0, 0, 0]], "relaxed_in": "r²SCAN", "starting_structure": "a calculated one from the Open Quantum Materials Database"}, "ground_state": {"method": "r²SCAN", "program": "dft", "energy_above_hull_meV_per_atom": 3, "magnetic_order": "ferromagnetic"}, "notes_on_the_results": {"notes": ["The free electrons' plasma energy is 3.83 eV (3.4 along a, 4.6 along b and 3.4 along c). The plasmon is given for light polarised along b, where the crystal conducts best. With the transitions between bands, the lowest plasmon lies at 8.98 eV, where that polarisation's ε₁ rises through zero and ε₂, with the free electrons' part, is 1.6.", "For light polarised along b, the ε₂ of the transitions between bands is already over 1 at 0.3 eV, the lowest energy that is looked at, so no onset is given. A clear window, in which it stays under 1 just above the plasmon, is looked for only where the plasmon lies under 5 eV.", "At 633 nm, by axis, ε is 2.6 + 27i along a, −6.7 + 21i along b and −6.9 + 25i along c. Depending on the polarisation, it reflects 57% along a, 61% along b and 63% along c, a contrast of 6 points.", "The absorption of a small sphere of it in water has no strong, clear peak between 0.5 and 5 eV, but rises to 81 μm² per μm³ by 5 eV. The sphere's plasmon needs ε₁ near −3.5 and a small ε₂.", "From 0.63 eV to 2.20 eV, ε₁ is negative for one polarisation and positive for another, and that is the widest of several such stretches. But to count as hyperbolic it has to be larger in size than ε₂ in both, and no such range is 0.05 eV wide. Within that stretch it comes nearest at 0.84 eV, where ε is 9.3 + 40i along a, −18 + 57i along b and 14 + 45i along c."]}, "run_times": {"this_property": ["r²SCAN single point with independent-particle optics (6 atoms, 10×10×10 k-mesh, 62 empty bands, spin-polarised): 7.1 min on 16 vCPUs (AMD EPYC)."]}}